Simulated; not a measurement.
{"formula": "La5Rh2Pt2", "space_group": "Cmce", "property": "optical response and colour of a metal", "method": {"name": "r²SCAN", "program": "dft", "known_error": "In our tests on 21 metals, its reflectance near 633 nm missed the measured one by 4 percentage points in the median, but by 19 to 28 in copper, TiN and AuAl₂, and in an earlier test by 38 in VN."}, "notes": ["The spectrum is that of independent particles, without local fields or spin–orbit coupling. The free electrons' damping isn't calculated, but taken as 0.1 eV. The transitions between bands are smeared by 0.1 eV, and their lifetimes, which would smooth peaks and dips, are left out.", "A reflectance is a flat surface's at normal incidence, and the colour is that of its mirror reflection in daylight. They and ε are means over polarisations. The film is free-standing and has that mean ε, and the sunlight is AM1.5G. The sphere is far smaller than the wavelength, and a value for a range is a mean over photon energy.", "r²SCAN misplaces the f levels of La, so the transitions from or to them are unreliable.", "The lowest plasmon is taken as the first energy at which ε₁ rises through zero with an ε₂ under 2, or under 5 if that zero is sharp. The strongest peak of energy loss can lie far higher. Over 8 eV ε₁ often grazes zero, so the plasmon can be many eV wide, and another zero could have counted. Its energy hasn't been tested against measurement."], "structure": {"cell": {"a": 15.124, "b": 7.884, "c": 7.812}, "sites": [["La", "4a", 0, 0, 0], ["La", "16g", 0.1359, 0.1734, 0.3343], ["Rh", "8f", 0, 0.1324, 0.6294], ["Pt", "8d", 0.2034, 0, 0]], "relaxed_in": "r²SCAN", "starting_structure": "a calculated one from the Alexandria database"}, "values": {"unscreened_plasma_energy_of_free_electrons_eV": 2.22, "least_unscreened_plasma_energy_over_polarisations_eV": 1.74, "polarisation_of_plasmon_and_onset": "along c", "lowest_plasmon_eV": 11.14, "interband_onset_eV": null, "reflectance_percent": {"450 nm": 50, "550 nm": 51, "633 nm": 54, "650 nm": 56}, "permittivity_at_633_nm": {"ε1": -2.7, "ε2": 17}, "interband_ε2": {"0.5 eV": 82, "0.75 eV": 65, "1 eV": 46, "1.25 eV": 36, "1.5 eV": 27, "2 eV": 17, "3 eV": 14, "5 eV": 7.6}, "plasmonic_quality_−ε1/ε2_at_633_nm": 0.16, "colour_CIELAB": {"L*": 77, "a*": 2, "b*": 1, "C*": 3}, "sunlight_absorbed_by_an_opaque_piece_percent": 41, "daylight_through_a_10_nm_film_percent": 27, "width_of_hyperbolic_range_eV": 0.0, "absorption_of_a_small_sphere_in_water_um2_per_um3": {"400 to 700 nm": 16, "700 to 1350 nm": 4.8}, "mean_interband_ε2_from_800_to_2500_nm": 49}, "ground_state": {"method": "r²SCAN", "program": "dft", "energy_above_hull_meV_per_atom": 32, "magnetic_order": "none"}, "notes_on_the_results": {"notes": ["The free electrons' plasma energy is 2.22 eV (1.7 along a, 2.3 along b and 2.5 along c). The plasmon is given for light polarised along c, where the crystal conducts best. That polarisation's ε₁ first rises through zero at 0.35 eV, but with an ε₂ of 120 that is too damped to count as a plasmon. The lowest zero that is sharp, or has little loss, is the plasmon at 11.14 eV.", "For light polarised along c, the ε₂ of the transitions between bands is already over 1 at 0.3 eV, the lowest energy that is looked at, so no onset is given. A clear window, in which it stays under 1 just above the plasmon, is looked for only where the plasmon lies under 5 eV.", "At 633 nm, depending on the polarisation, it reflects 54% along a, 57% along b and 52% along c, a contrast of 5 points.", "The absorption of a small sphere of it in water has no strong, clear peak between 0.5 and 5 eV, but rises to 72 μm² per μm³ by 5 eV. The sphere's plasmon needs ε₁ near −3.5 and a small ε₂.", "From 2.13 eV to 3.52 eV, ε₁ is negative for one polarisation and positive for another, and that is the widest of several such stretches. But to count as hyperbolic it has to be larger in size than ε₂ in both, and no such range is 0.05 eV wide. Within that stretch it comes nearest at 2.32 eV, where ε is 1.8 + 15i along a, −1.8 + 15i along b and −0.21 + 17i along c."]}, "run_times": {"this_property": ["r²SCAN single point with independent-particle optics (18 atoms, 128 k-points, 64-point k-mesh for the optics, 415 bands, k·p interpolation between the k-points): 4.5 min on 16 vCPUs (Intel Xeon)."]}}